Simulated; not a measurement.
{"film": "W", "face": "W(110)", "precursor": "WH2Cp2", "co_reactants": ["HCOOH"], "abbreviations": {"CpH": "cyclopentadiene, C5H6", "Cp": "cyclopentadienyl, C5H5"}, "about": "A calculated cycle of thermal atomic layer deposition (ALD), in growth on one face of the film itself, so it says nothing of nucleation on another material. Its values are calculated, and use a measurement only where they say so. The precursor and the process may never have been tried, and volatility wasn't calculated. * marks an adsorbed species, (g) a gas and (s) a solid. Formulas show which atoms are joined, and no multiple bonds.", "caveat": "In rev-vdW-DF2's tests of this slab with Cl, CO and an adatom, a finer k-mesh than the energies' moved an energy of adsorption by up to 0.04 eV (2.1%), a wider cell (where the site was the same) by 0.010 eV (0.5%), and more held layers by 0.02 eV (0.8%), where the percentages are of those energies' mean size.", "series": ["Thermal ALD on W(110) with HCOOH, in which the metal's precursor changes", "Thermal ALD on W(110) from WH2Cp2, in which the co-reactant changes", "Thermal ALD from WH2Cp2 and HCOOH, in which the film or its face changes"], "conditions": "WH2Cp2 at 10 Pa for 2 s, then HCOOH at 100 Pa for 10 s, each followed by 5 s in vacuum.", "method": {"slab": "The slab was cut from the crystal at rev-vdW-DF2's lattice (a = 3.172 Å), and is 6.7 Å thick, with its lowest 50% of atoms held.", "dft": "Plane-wave PAW DFT in our DFT code. Each adsorbed fragment and each step was calculated alone on a slab about 11 to 14 Å wide. Learned potentials proposed poses and paths, and rev-vdW-DF2 gave the structures and the adsorbates' harmonic vibrations. r²SCAN+rVV10, optB88-vdW and RPBE are single points on those. optB88-vdW is close kin to rev-vdW-DF2, so their agreement shows little. RPBE has no dispersion, and can leave a molecule unbound on those structures, which acts as a false barrier to its landing, so its kinetics means little for bulky precursors.", "network": "The steps were listed by rule: the loss of each ligand, the scissions of small fragments, chosen transfers of H and of ligands, and the ways to volatile products. A step outside that list may be faster. A metal complex or silane that any of our cycles doses is taken only in the pose in which it lands, even where a step makes it on the face. Some have a form that is lower by 0.2 to about 2 eV, so such a step can be far too slow. A larger ligand breaks down only by the one or two routes that a rough search with the learned potential PET-MAD found easiest, and takes H in one order. That choice matters: for one Ru precursor, adding other cycles' carbon fragments cut the growth 7 to 600 times, and the precursor's own deposition thousands of times.", "rates": "Harmonic transition-state theory, on the adsorbates' own modes less a saddle's lowest, with those under 50 cm⁻¹ raised to that, and ideal gases with their full entropy. There's no tunnelling, and equivalent paths count once. Diffusion and a molecule's landing in its adsorbed state are assumed to have no barrier. An atom joins or leaves a solid, with no barrier, as a bare adatom. On a flat face a lone one usually lies well above the solid, so the last ligand may leave more easily at a real step or island. A metal atom can also do so with one of the face's O, as at a kink, and in a further run with one halogen. Either can give etching, which may or may not be real. Where DFT's layers of a compound film's own elements, or of Al or Zn, gather into islands, atoms also pass straight between those and the solids, which can speed etching as well as growth, though a step's values are a lone adatom's. Other atoms first have to leave theirs.", "simulation": "Our own mean-field rate equations, with 15 sites a nm² and nothing fitted to measurements, ran from the clean face for up to 100 cycles. Residues can go on building up for thousands, so even a growth that isn't marked as still changing may later fall, or stop. By-products never return, one with a metal, Si or B but no C or H leaves no faster than its vapour pressure in that functional allows (where it isn't also a reactant, and the calculated solids and 100 Pa of O2 can make it up; RPBE's is often many powers of ten above the others', and can give false etching), and the face keeps its structure. In a cycle, residues stay on top and block the face, and a solid that their chemical potentials favour is only noted. The precursor was also run by itself, on the steps that all its cycles on this face share, and once more with its metal's carbides, nitrides, oxides and phosphides free to grow and one atomic layer of the film within reach. Any carbon of its own can also become graphite, with no barrier, in a third such run, and in no other. In those three its own O, and its N except on a nitride, are crowded as its other fragments are. No other solid has a surface of its own, so the model can miss the growth of an oxide that ends a real window. The cycles ended sooner only where they repeated exactly, or were very slow to integrate. Any others are marked as still changing if their deposit varied by over 5% plus 0.005 atoms a nm² in the last 30, unless they swing. A swing's mean can depend on the time steps. Bare foreign adatoms that are under 1e-20 a site name no solid, unless the face also holds islands of them, or bare carbon chains.", "crowding": "A fragment's binding weakens as in DFT's layers of it, or of one with the same two or more atoms other than H, and steeply beyond the densest, which a small cell can make too sharp for a large ligand. Any other, and NH3, is raised by the layer's spreading pressure times its van der Waals footprint, and if it's volatile by at most its binding. Any attraction in DFT's layers is left out, unless single atoms gather into islands. A gas with a calculated vapour pressure counts as volatile above 1e-4 Pa, a sharp switch that can itself start or stop the growth. Only this cycle's own layers lend their curves, so another cycle on this face may crowd the same fragment differently. A molecule that may lie on top of the layer takes almost no room, so one that evaporates slowly can pile up past a layer. A metal complex's saddle is raised as its reactants are, and any other by the mean of its two sides. There are no hydrogen bonds between unlike species, so NH3 and H2O are hindered too much. In 5678 of our rev-vdW-DF2 calculations of a fragment or a saddle in a layer of another, made after this rule was chosen, the mean rise was 0.52 eV, and 0.80 eV by this rule, whose mean error was 0.50 eV (77% of the rises' mean size). 40% of those layers were of O, CO, Cl or F, and 75% on pure metals. A full layer can jam, since a step's products need their whole size in it, which can give a false lack of growth. Growth can be very sensitive to those sizes: making one residue 7% smaller cut one cycle's a hundredfold, and giving fragments that differ only in H their own sizes, in place of one, moved some onsets by over 200 K, in several functionals alike. The model also assumes that H crowds only H, that bare metal atoms crowd only each other, that a co-reactant's own O, N, halogen, Si, B, Al or Zn species crowd only each other (but for O beside a halide or oxide precursor), and that all the rest crowd each other. In DFT's layers those groups do crowd each other. The assumption stands in for a real layer's defects and for reactions on top of it, so the groups' amounts can add up to more than a real face holds. One further run has a single group. Where a layer was calculated in two cells, and its lone fragment binds more strongly in the wider one than in the narrower, that gain is left out, as is any smaller repulsion."}, "checks_against_measurements": ["This model missed our pass mark against published processes (70% of each outcome right, and temperatures within 50 K, better than guessing their median and 75% in order). So did an earlier version, whose cases guided its changes. It ran at its own doses, on flat faces, and is fitted to no case, but wasn't built blind to any. Growth counted, self-limited or not, at any temperature that the paper tried, unless one foreign solid stayed favoured. The figures are rev-vdW-DF2's. Its new cases are too few for a pass. Of 6 processes that grew the metal, it grew it in 3, but all of those are just old cases with one more dose. In 6 that grew an oxide or a nitride, it grew no metal, but nothing else either. For 7 precursors, its temperatures of decomposition were a mean 219 K from the published ones (42% of the absolute temperature; +162 K with its sign), or 120 K (23%; +40 K) if their carbon can become graphite, against 85 K for guessing their median. Many of the published ones are only upper bounds, and one is disputed. On the old cases, which are no test of the changes, it grew the metal in 19 of the 24 that did (RPBE in 4, and rev-vdW-DF2 in 2 if every adsorbate crowds every other), and wrongly in 3 of the 11 that didn't. It was off by 78 K (16%; +58 K) in 18 lowest reported temperatures of growth, against 47 K for guessing, and by 267 K (50%; +255 K) in 8 of decomposition, or 126 K (24%; +37 K) with graphite, against 86 K. Temperatures outside 50 to 650 °C count as those ends, and without graphite 9 of the 15 precursors didn't decompose below 650 °C. Most of the processes that grew the metal burn the ligands of Ru, Rh or Ir, and none confirms the model's growth from a chloride, or of a silicide or an aluminide.", "The model also missed our pass mark on published processes for Co, Cu, Ni, Pt, W and four nitrides, with no silicide or aluminide among them. They were listed beforehand, but the model was then changed after runs on closely related cycles, and a few weren't calculated. In rev-vdW-DF2 it grew the metal in 13 of 15 that did (7 if every adsorbate crowds every other, and 4 in RPBE), though two of those were only a Cu precursor's own decomposition. The count stayed at 13 until more of nitrogen's steps were added, which made it 14, but that came after these results had been seen, so the gain is no test. It grew the metal in just 2 of 12 more that had been set aside as poorer tests. It grew a conducting nitride in 2 of 10 that did, and only from 450 °C. Of 28 that gave an oxide, another nitride or nothing, it wrongly grew the conductor in 11 (4 with that crowding), and nothing in 14. With O₂ or O₃ as the only co-reactant, all 12 processes of Co, Cu, Ni and W really gave oxides, but it gave the metal in 7. It was off by a mean 122 K (23% of the absolute temperature; +89 K with its sign) in 11 lowest reported temperatures of growth, most of all on the nitrides, against 79 K for guessing their median. In 11 temperatures of decomposition, many only bounds and none on Cu or Ni, it was off by 264 K (51%; +264 K), or 135 K (26%; +84 K) with graphite, against 66 K. Those figures count as 650 °C the 2 that didn't grow below that, and the 7 that didn't decompose (1 with graphite).", "Against the tabulated enthalpies of 26 whole reactions of 12 precursors (halides, carbonyls and RuO₄), for each molecule of precursor, the mean absolute error was 1.57 eV (47% of the mean size) in rev-vdW-DF2, 1.59 (47%) in r²SCAN+rVV10, 1.94 (57%) in optB88-vdW and 1.76 (52%) in RPBE. Every one was too far uphill in every method, so the methods' spread doesn't show this error. VASP repeated three of them in all but RPBE, and was a further 0.05 to 0.36 eV uphill (2% to 13% of the error). In rev-vdW-DF2, 93 differences between them of over 0.3 eV (5.1 on average) were 15% off, and 95% had the right sign. So rev-vdW-DF2 missed our pass mark (0.5 eV and 15%). For 3 that burn two precursors' ligands, the mean absolute error was 5.53 eV (8.9% of the mean size) in rev-vdW-DF2, 4.46 (7.1%) in r²SCAN+rVV10, 5.67 (9.1%) in optB88-vdW and 4.88 (7.8%) in RPBE. So rev-vdW-DF2 missed our pass mark (the same).", "Against 15 barriers of small molecules on Ru, Rh, Ir and NiAl, derived from measurements (three are those of functionals that match molecular beams, one of them RPBE), the mean absolute error was 0.41 eV (46% of the mean size) in rev-vdW-DF2, 0.50 (55%) in r²SCAN+rVV10, 0.35 (39%) in optB88-vdW and 0.16 (18%) in RPBE. On average rev-vdW-DF2 put the 7 from the gas 0.56 eV (77%) too low, the 5 splittings on the surface 0.29 eV (31%) too low and the 3 recombinations 0.28 eV (22%) too high. In rev-vdW-DF2, 29 differences between them of over 0.2 eV (0.87 on average) were 58% off, and 86% had the right sign. So rev-vdW-DF2 missed our pass mark (0.2 eV and 25%, with differences under 50% off and 85% right in sign). RPBE met it. Trends between faces are barely tested. No measured case had a halogen, a precursor or a large ligand, or was on Mo or a silicide.", "Against 9 binding energies of H, O and small molecules on Ru, Rh and Ir, derived from measurements, the mean absolute error was 0.33 eV (29% of the mean size) in rev-vdW-DF2, 0.49 (43%) in r²SCAN+rVV10, 0.33 (29%) in optB88-vdW and 0.29 (25%) in RPBE. In rev-vdW-DF2, all of them were too strong. RPBE's error is mostly that of NH₃ and two alkanes, which it binds too weakly or not at all. In rev-vdW-DF2, 7 differences between them of over 0.2 eV (0.61 on average) were 25% off, and 100% had the right sign. So rev-vdW-DF2 missed our pass mark (0.2 eV and 25%, with differences under 50% off and 85% right in sign). Trends between faces are barely tested. No measured case had a halogen, a precursor or a large ligand, or was on Mo or a compound."], "this_network": {"fragments": 66, "steps": {"with a saddle": 101, "with no saddle on their lowest proposed path": 2, "with an estimated top": 1, "left out for want of a value": 2}, "layers": 13, "left_out": ["WH* + H* → W* + H2*", "WH2* + H* → WH* + H2*"]}, "how_steps_are_given": "Each functional's list is the reaction energy and the barrier (electronic, in eV), and log10 of the rate constant per second at 200, 300 and 400 °C. All are for the bare face, and count from reactants that lie apart, so crowding changes them. A rate is the constant times each reactant's coverage, and a landing's is for one site at its dose's pressure. The bonds and the prefactor are rev-vdW-DF2's, and the prefactor goes with the electronic barrier at 300 °C. The lists of fastest steps rank only scissions, chosen transfers and desorption, and not additions or most other reverse steps, which may be faster.", "cycle": {"simulation": "rev-vdW-DF2's at 575 °C", "outcome": "self-limited growth", "its last cycle's balance for each W atom, to two figures, without traces but with side reactions, which an endless supply of gas can make huge": "WH2Cp2(g) + 7.7e+06 HCOOH(g) → W(s) + 7.7e+06 CO2(g) + 25 CO(g) + 7.7e+06 H2(g) + 4.6 H2O(g)", "route": "One closed route along that cycle's net flows, for one unit of W. Others run beside it, so its net reaction needn't be the balance.", "net": {"reaction": "WH2Cp2(g) + 10 HCOOH(g) → W(s) + 20 CO(g) + 16 H2(g)", "electronic energy, and free energy at 200, 300 and 400 °C with each gas at 1 bar, in eV": {"rev-vdW-DF2": [23.18, 2.52, -0.95, -4.45], "r²SCAN+rVV10": [25.27, 4.6, 1.13, -2.36], "optB88-vdW": [21.43, 0.76, -2.71, -6.2], "RPBE": [19.5, -1.16, -4.63, -8.13]}, "agreement": "The functionals disagree on the sign at 300 °C, where they differ by up to 5.76 eV, or 245% of its mean size.", "by_other_methods": {"about": "Enthalpy at 298 K, partly from measurement. The gases and the solid's free atoms are in each method, in Gaussians, with rev-vdW-DF2's vibrations. The atoms condense by their elements' measured enthalpies of sublimation (CRC Handbook, 2000), and a compound forms from its elements in rev-vdW-DF2. It has no spin–orbit coupling, whose lowering of a heavy atom would put deposition further downhill. No rate or simulation uses it. Against the tabulated enthalpies of 12 reductions of gaseous halides and oxides by H₂, the mean absolute error was 0.46 eV (20% of the mean size) in ωB97M-V, 0.55 (23%) in ωB97M(2) and 0.35 (15%) in CCSD(T). So ωB97M-V missed our pass mark (0.5 eV and 15%). On the 26 reactions by which the slabs' methods were checked, the mean absolute error was 0.72 eV (21% of the mean size) in ωB97M-V, 0.85 (25%) in ωB97M(2) and 0.32 (9.4%) in CCSD(T). On the 3 that burn ligands, the mean absolute error was 1.68 eV (2.7% of the mean size) in ωB97M-V, 1.68 (2.7%) in ωB97M(2) and 0.32 (2.1%) in CCSD(T) (on the 1 that gave a value). No scored case had Rh or Ir.", "enthalpy_at_25_°C_eV": {"CCSD(T)": 13.0, "ωB97M-V": 14.26, "ωB97M(2)": 14.37}}}, "doses": [{"dose": "WH2Cp2", "sum": "WH2Cp2(g) + 2 O* → W(s) + 2 CO(g) + 6 H2(g) + 4 C2*", "steps": [{"step": "WH2Cp2(g) → WH2Cp2*", "rev-vdW-DF2": [-5.02, 0.0, 3.7, 3.6, 3.6], "r²SCAN+rVV10": [-5.53, 0.0, 3.7, 3.6, 3.6], "optB88-vdW": [-4.8, 0.0, 3.7, 3.6, 3.6], "RPBE": [-2.82, 0.0, 3.7, 3.6, 3.6]}, {"step": "WH2Cp2* → WHCp2* + H*", "rev-vdW-DF2": [-0.16, 0.25, 11.5, 11.9, 12.2], "r²SCAN+rVV10": [-0.29, 0.2, 12.0, 12.3, 12.5], "optB88-vdW": [-0.1, 0.3, 11.0, 11.5, 11.8], "RPBE": [-0.23, 0.23, 11.7, 12.1, 12.3], "bonds_at_the_saddle": "W–H 2.35 Å", "log10_prefactor": 14.1}, {"step": "WHCp2* → WCp2* + H*", "rev-vdW-DF2": [-0.19, 0.14, 12.1, 12.2, 12.4], "r²SCAN+rVV10": [-0.31, 0.14, 12.1, 12.3, 12.4], "optB88-vdW": [-0.13, 0.18, 11.6, 11.9, 12.0], "RPBE": [-0.13, 0.25, 11.0, 11.3, 11.6], "bonds_at_the_saddle": "W–H 2.36 Å", "log10_prefactor": 13.5}, {"step": "WCp2* → W(cyclo[CCHCHCHCH])(Cp)* + H*", "rev-vdW-DF2": [-0.73, 0.35, 10.6, 11.0, 11.3], "r²SCAN+rVV10": [-0.8, 0.35, 10.6, 11.0, 11.3], "optB88-vdW": [-0.79, 0.42, 9.8, 10.4, 10.8], "RPBE": [-0.84, 0.43, 9.7, 10.3, 10.7], "bonds_at_the_saddle": "C–H 1.53 Å", "log10_prefactor": 14.1}, {"step": "W(cyclo[CCHCHCHCH])(Cp)* → W(Cp)* + cyclo[CCHCHCHCH]*", "rev-vdW-DF2": [0.56, 0.95, 3.0, 4.7, 6.0], "r²SCAN+rVV10": [0.37, 1.03, 2.1, 4.0, 5.3], "optB88-vdW": [0.55, 0.93, 3.2, 4.9, 6.1], "RPBE": [0.27, 0.86, 3.9, 5.5, 6.6], "bonds_at_the_saddle": "W–C 3.32 Å", "log10_prefactor": 13.1}, {"step": "W(Cp)* → W* + (Cp)*", "note": "Its lowest proposed path only rose, with no saddle, so the barrier is a lower bound for that path.", "rev-vdW-DF2": [-0.06, 0.13, 11.3, 11.3, 11.3], "r²SCAN+rVV10": [-0.09, 0.14, 11.2, 11.2, 11.2], "optB88-vdW": [0.12, 0.33, 9.1, 9.5, 9.8], "RPBE": [0.57, 0.87, 3.4, 4.8, 5.8], "log10_prefactor": 12.4}, {"step": "(Cp)* → CHCHCHCHCH*", "rev-vdW-DF2": [-0.74, 0.48, 8.3, 9.1, 9.6], "r²SCAN+rVV10": [-0.9, 0.47, 8.3, 9.1, 9.6], "optB88-vdW": [-0.66, 0.5, 8.0, 8.9, 9.5], "RPBE": [-0.61, 0.5, 8.0, 8.8, 9.4], "bonds_at_the_saddle": "C–C 1.98 Å", "log10_prefactor": 13.2}, {"step": "cyclo[CCHCHCHCH]* → CHCHCHCHC*", "rev-vdW-DF2": [-1.03, 0.41, 9.3, 10.0, 10.5], "r²SCAN+rVV10": [-1.13, 0.45, 8.9, 9.7, 10.2], "optB88-vdW": [-1.03, 0.42, 9.2, 9.9, 10.4], "RPBE": [-1.02, 0.42, 9.2, 9.9, 10.4], "bonds_at_the_saddle": "C–C 1.94 Å", "log10_prefactor": 13.6}, {"step": "CHCHCHCHCH* → CHCHCHCHC* + H*", "rev-vdW-DF2": [-0.57, 0.38, 9.8, 10.5, 10.9], "r²SCAN+rVV10": [-0.68, 0.43, 9.3, 10.1, 10.6], "optB88-vdW": [-0.63, 0.35, 10.2, 10.8, 11.2], "RPBE": [-0.68, 0.33, 10.4, 10.9, 11.3], "bonds_at_the_saddle": "C–H 1.54 Å", "log10_prefactor": 13.8}, {"step": "CHCHCHCHC* → CHCCHCHC* + H*", "times": "2", "rev-vdW-DF2": [-0.84, 0.3, 10.7, 11.1, 11.3], "r²SCAN+rVV10": [-1.01, 0.26, 11.1, 11.4, 11.6], "optB88-vdW": [-0.77, 0.37, 9.9, 10.4, 10.8], "RPBE": [-0.81, 0.38, 9.8, 10.3, 10.7], "bonds_at_the_saddle": "C–H 1.42 Å", "log10_prefactor": 13.7}, {"step": "CHCCHCHC* → CCHCHC* + CH*", "times": "2", "rev-vdW-DF2": [-0.34, 0.93, 4.2, 5.8, 7.0], "r²SCAN+rVV10": [-0.53, 0.94, 4.1, 5.8, 6.9], "optB88-vdW": [-0.33, 0.95, 4.0, 5.7, 6.9], "RPBE": [-0.42, 0.95, 4.0, 5.7, 6.9], "bonds_at_the_saddle": "C–C 2.03 Å", "log10_prefactor": 14.0}, {"step": "CCHCHC* → CCHCC* + H*", "times": "2", "rev-vdW-DF2": [-0.03, 0.98, 3.6, 5.2, 6.4], "r²SCAN+rVV10": [-0.11, 1.03, 3.1, 4.8, 6.0], "optB88-vdW": [0.05, 1.07, 2.7, 4.5, 5.7], "RPBE": [0.05, 1.08, 2.6, 4.4, 5.6], "bonds_at_the_saddle": "C–H 1.41 Å", "log10_prefactor": 13.9}, {"step": "CCHCC* → CHC* + C2*", "times": "2", "rev-vdW-DF2": [-1.31, 0.26, 10.4, 10.8, 11.1], "r²SCAN+rVV10": [-1.62, 0.16, 11.5, 11.7, 11.9], "optB88-vdW": [-1.29, 0.31, 9.8, 10.4, 10.7], "RPBE": [-1.33, 0.33, 9.7, 10.2, 10.6], "bonds_at_the_saddle": "C–C 1.80 Å", "log10_prefactor": 13.1}, {"step": "CHC* → C2* + H*", "times": "2", "rev-vdW-DF2": [-0.15, 1.0, 3.8, 5.5, 6.7], "r²SCAN+rVV10": [-0.28, 1.04, 3.5, 5.2, 6.4], "optB88-vdW": [-0.13, 1.04, 3.5, 5.2, 6.4], "RPBE": [-0.12, 1.08, 3.0, 4.9, 6.1], "bonds_at_the_saddle": "C–H 1.61 Å", "log10_prefactor": 14.3}, {"step": "CH* → C* + H*", "times": "2", "rev-vdW-DF2": [0.11, 1.28, 0.6, 2.8, 4.4], "r²SCAN+rVV10": [0.01, 1.27, 0.7, 2.9, 4.4], "optB88-vdW": [0.17, 1.33, 0.1, 2.3, 4.0], "RPBE": [0.25, 1.32, 0.2, 2.5, 4.1], "bonds_at_the_saddle": "C–H 1.58 Å", "log10_prefactor": 14.1}, {"step": "C* + O* → CO*", "times": "2", "rev-vdW-DF2": [1.85, 2.49, -13.0, -8.4, -5.2], "r²SCAN+rVV10": [2.06, 2.76, -15.9, -10.8, -7.2], "optB88-vdW": [1.81, 2.45, -12.6, -8.0, -4.9], "RPBE": [1.53, 2.36, -11.6, -7.2, -4.2], "bonds_at_the_saddle": "C–O 1.88 Å", "log10_prefactor": 13.5}, {"step": "CO* → CO(g)", "times": "2", "rev-vdW-DF2": [2.05, 2.05, -5.1, -1.4, 1.2], "r²SCAN+rVV10": [2.33, 2.33, -8.1, -3.9, -1.0], "optB88-vdW": [1.95, 1.95, -4.0, -0.5, 1.9], "RPBE": [1.52, 1.52, 0.5, 3.2, 5.1], "log10_prefactor": 16.6}, {"step": "2 H* → H2*", "times": "6", "rev-vdW-DF2": [1.03, 1.07, 2.5, 4.6, 6.0], "r²SCAN+rVV10": [1.21, 1.23, 0.6, 3.0, 4.8], "optB88-vdW": [1.0, 1.05, 2.8, 4.7, 6.1], "RPBE": [1.01, 1.06, 2.7, 4.7, 6.1], "bonds_at_the_saddle": "H–H 1.05 Å", "log10_prefactor": 14.0}, {"step": "H2* → H2(g)", "times": "6", "rev-vdW-DF2": [0.43, 0.43, 10.3, 11.0, 11.5], "r²SCAN+rVV10": [0.58, 0.58, 8.8, 9.7, 10.4], "optB88-vdW": [0.37, 0.37, 11.0, 11.5, 11.9], "RPBE": [0.25, 0.25, 12.2, 12.6, 12.8], "log10_prefactor": 14.8}, {"step": "W* → W(s)", "reaction_energy_eV": {"rev-vdW-DF2": -1.3, "r²SCAN+rVV10": -1.36, "optB88-vdW": -1.22, "RPBE": -1.2}}]}, {"dose": "HCOOH", "sum": "10 HCOOH(g) + 4 C2* → 18 CO(g) + 10 H2(g) + 2 O*", "steps": [{"step": "HCOOH(g) → HCOOH*", "times": "10", "rev-vdW-DF2": [-1.81, 0.0, 5.1, 5.0, 5.0], "r²SCAN+rVV10": [-2.12, 0.0, 5.1, 5.0, 5.0], "optB88-vdW": [-1.81, 0.0, 5.1, 5.0, 5.0], "RPBE": [-0.78, 0.0, 5.1, 5.0, 5.0]}, {"step": "HCOOH* → COOH* + H*", "times": "10", "rev-vdW-DF2": [-0.42, 0.5, 9.6, 10.3, 10.9], "r²SCAN+rVV10": [-0.53, 0.47, 10.0, 10.7, 11.1], "optB88-vdW": [-0.33, 0.59, 8.6, 9.5, 10.2], "RPBE": [-0.58, 0.37, 11.0, 11.5, 11.9], "bonds_at_the_saddle": "C–H 1.41 Å", "log10_prefactor": 14.7}, {"step": "COOH* → CO* + OH*", "times": "10", "rev-vdW-DF2": [-1.08, 0.38, 9.3, 9.9, 10.4], "r²SCAN+rVV10": [-1.25, 0.43, 8.7, 9.5, 10.0], "optB88-vdW": [-1.1, 0.33, 9.8, 10.4, 10.8], "RPBE": [-0.98, 0.4, 9.1, 9.8, 10.3], "bonds_at_the_saddle": "C–O 1.83 Å", "log10_prefactor": 13.3}, {"step": "OH* → H* + O*", "times": "10", "rev-vdW-DF2": [-1.28, 0.54, 9.1, 9.9, 10.4], "r²SCAN+rVV10": [-1.41, 0.55, 8.9, 9.7, 10.2], "optB88-vdW": [-1.27, 0.59, 8.6, 9.4, 10.0], "RPBE": [-1.29, 0.49, 9.5, 10.2, 10.7], "bonds_at_the_saddle": "O–H 1.16 Å", "log10_prefactor": 14.6}, {"step": "C2* + H* → CHC*", "times": "4", "rev-vdW-DF2": [0.15, 1.16, 1.2, 3.4, 4.9], "r²SCAN+rVV10": [0.28, 1.31, -0.4, 2.0, 3.7], "optB88-vdW": [0.13, 1.17, 1.1, 3.3, 4.8], "RPBE": [0.12, 1.2, 0.8, 3.0, 4.6], "bonds_at_the_saddle": "C–H 1.61 Å", "log10_prefactor": 13.6}, {"step": "CHC* → CH* + C*", "times": "4", "rev-vdW-DF2": [-0.09, 1.34, -0.5, 1.9, 3.6], "r²SCAN+rVV10": [-0.22, 1.36, -0.7, 1.8, 3.5], "optB88-vdW": [-0.07, 1.34, -0.5, 1.9, 3.6], "RPBE": [-0.01, 1.33, -0.5, 2.0, 3.7], "bonds_at_the_saddle": "C–C 2.01 Å", "log10_prefactor": 13.7}, {"step": "CH* + O* → HCO*", "times": "4", "rev-vdW-DF2": [1.98, 2.15, -9.9, -5.9, -3.1], "r²SCAN+rVV10": [2.2, 2.39, -12.5, -8.0, -4.9], "optB88-vdW": [1.98, 2.13, -9.6, -5.7, -2.9], "RPBE": [1.97, 2.15, -9.9, -5.9, -3.0], "bonds_at_the_saddle": "C–O 1.81 Å", "log10_prefactor": 13.1}, {"step": "HCO* → CO* + H*", "times": "4", "rev-vdW-DF2": [-0.02, 0.92, 5.1, 6.6, 7.7], "r²SCAN+rVV10": [-0.12, 0.94, 4.9, 6.5, 7.6], "optB88-vdW": [0.01, 0.96, 4.6, 6.2, 7.4], "RPBE": [-0.18, 0.79, 6.4, 7.7, 8.7], "bonds_at_the_saddle": "C–H 1.45 Å", "log10_prefactor": 14.7}, {"step": "C* + O* → CO*", "times": "4", "values": "as above"}, {"step": "CO* → CO(g)", "times": "18", "values": "as above"}, {"step": "2 H* → H2*", "times": "10", "values": "as above"}, {"step": "H2* → H2(g)", "times": "10", "values": "as above"}]}]}, "competing_reactions": {"fastest_steps_of_each_reactant_and_ligand": {"WH2Cp2*": [{"step": "WH2Cp2* → WHCp2* + H*", "values": "as above"}, {"step": "WH2Cp2* → WH2(Cp)* + (Cp)*", "rev-vdW-DF2": [-0.29, 0.46, 8.0, 8.8, 9.4], "r²SCAN+rVV10": [-0.49, 0.41, 8.6, 9.4, 9.8], "optB88-vdW": [-0.3, 0.52, 7.5, 8.4, 9.0], "RPBE": [-0.63, 0.4, 8.7, 9.4, 9.9], "bonds_at_the_saddle": "W–C 2.75 Å", "log10_prefactor": 12.9}, {"step": "WH2Cp2* → WH2(cyclo[CCHCHCHCH])(Cp)* + H*", "rev-vdW-DF2": [-0.81, 0.75, 6.8, 8.0, 8.8], "r²SCAN+rVV10": [-0.9, 0.83, 6.0, 7.3, 8.3], "optB88-vdW": [-0.81, 0.79, 6.4, 7.7, 8.6], "RPBE": [-0.84, 0.8, 6.3, 7.6, 8.5], "bonds_at_the_saddle": "C–H 1.69 Å", "log10_prefactor": 14.6}, {"step": "WH2Cp2* → WH2Cp2(g)", "rev-vdW-DF2": [5.02, 5.02, -36.2, -26.7, -20.1], "r²SCAN+rVV10": [5.53, 5.53, -41.6, -31.2, -24.0], "optB88-vdW": [4.8, 4.8, -33.9, -24.9, -18.5], "RPBE": [2.82, 2.82, -12.7, -7.4, -3.7], "log10_prefactor": 17.4}], "HCOOH*": [{"step": "HCOOH* → HCO* + OH*", "rev-vdW-DF2": [-1.48, 0.24, 11.2, 11.5, 11.8], "r²SCAN+rVV10": [-1.66, 0.27, 10.8, 11.3, 11.6], "optB88-vdW": [-1.44, 0.21, 11.4, 11.8, 12.0], "RPBE": [-1.38, 0.2, 11.5, 11.9, 12.1], "bonds_at_the_saddle": "C–O 1.87 Å", "log10_prefactor": 13.6}, {"step": "HCOOH* → CHOH* + O*", "rev-vdW-DF2": [-1.23, 0.35, 9.8, 10.4, 10.8], "r²SCAN+rVV10": [-1.36, 0.35, 9.8, 10.4, 10.8], "optB88-vdW": [-1.18, 0.34, 9.8, 10.4, 10.9], "RPBE": [-1.22, 0.35, 9.7, 10.3, 10.8], "bonds_at_the_saddle": "O–C 1.92 Å", "log10_prefactor": 13.4}, {"step": "HCOOH* → COOH* + H*", "values": "as above"}, {"step": "HCOOH* → HCOOH(g)", "rev-vdW-DF2": [1.81, 1.81, -0.8, 2.4, 4.7], "r²SCAN+rVV10": [2.12, 2.12, -4.1, -0.3, 2.4], "optB88-vdW": [1.81, 1.81, -0.9, 2.4, 4.6], "RPBE": [0.78, 0.78, 10.1, 11.4, 12.3], "log10_prefactor": 18.3}], "(Cp)*": [{"step": "(Cp)* → CHCHCHCHCH*", "values": "as above"}, {"step": "(Cp)* → cyclo[CCHCHCHCH]* + H*", "rev-vdW-DF2": [-0.29, 0.91, 5.3, 6.8, 7.8], "r²SCAN+rVV10": [-0.45, 0.95, 4.9, 6.5, 7.5], "optB88-vdW": [-0.25, 0.95, 4.9, 6.5, 7.5], "RPBE": [-0.27, 0.94, 5.1, 6.6, 7.6], "bonds_at_the_saddle": "C–H 1.63 Å", "log10_prefactor": 14.8}]}, "the_precursor_alone": {"about": "One dose and purge of the precursor on the clean face at 400 °C, in rev-vdW-DF2's simulation.", "gases_given_off_less_taken_up_per_nm2": {"H2(g)": 8.4, "WH2Cp2(g)": -1.6, "C2H2(g)": 0.051}, "left_on_each_nm2": {"C2*": 4.7, "CCHCC*": 1.3, "CHCCHCHC*": 0.13}, "one_of_its_routes": "WH2Cp2(g) → W(s) + 2 CCHCC* + 5 H2(g) + C2*", "steps": [{"step": "WH2Cp2(g) → WH2Cp2*", "values": "as above"}, {"step": "WH2Cp2* → WHCp2* + H*", "values": "as above"}, {"step": "WHCp2* → WCp2* + H*", "values": "as above"}, {"step": "WCp2* → W(cyclo[CCHCHCHCH])(Cp)* + H*", "values": "as above"}, {"step": "W(cyclo[CCHCHCHCH])(Cp)* → W(Cp)* + cyclo[CCHCHCHCH]*", "values": "as above"}, {"step": "W(Cp)* → W* + (Cp)*", "values": "as above"}, {"step": "(Cp)* → CHCHCHCHCH*", "values": "as above"}, {"step": "cyclo[CCHCHCHCH]* → CHCHCHCHC*", "values": "as above"}, {"step": "CHCHCHCHCH* → CHCHCHCHC* + H*", "values": "as above"}, {"step": "CHCHCHCHC* → CHCCHCHC* + H*", "times": "2", "values": "as above"}, {"step": "CHCCHCHC* → CCHCHC* + CH*", "times": "2", "values": "as above"}, {"step": "CCHCHC* → CCHCC* + H*", "times": "2", "values": "as above"}, {"step": "CH* → C* + H*", "times": "2", "values": "as above"}, {"step": "2 C* → C2*", "rev-vdW-DF2": [-0.17, 1.71, -4.8, -1.7, 0.5], "r²SCAN+rVV10": [-0.07, 1.87, -6.5, -3.1, -0.7], "optB88-vdW": [-0.24, 1.65, -4.1, -1.1, 1.0], "RPBE": [-0.37, 1.5, -2.5, 0.2, 2.2], "bonds_at_the_saddle": "C–C 2.04 Å", "log10_prefactor": 13.4}, {"step": "2 H* → H2*", "times": "5", "values": "as above"}, {"step": "H2* → H2(g)", "times": "5", "values": "as above"}, {"step": "W* → W(s)", "values": "as above"}]}, "by_thermodynamics": {"about": "Each reactant's most favourable overall reaction by itself or with the film, whatever its rate, among the calculated solids and this network's gases, by rev-vdW-DF2's free energy at 300 °C.", "WH2Cp2": {"reaction": "9 W(s) + WH2Cp2(g) → 10 WC(s) + 6 H2(g)", "electronic energy, and free energy at 200, 300 and 400 °C with each gas at 1 bar, in eV": {"rev-vdW-DF2": [-6.65, -10.3, -10.79, -11.28], "r²SCAN+rVV10": [-6.09, -9.73, -10.22, -10.72], "optB88-vdW": [-6.27, -9.92, -10.41, -10.9], "RPBE": [-3.11, -6.76, -7.25, -7.74]}, "agreement": "The functionals agree on the sign at 300 °C, where they differ by up to 3.54 eV, or 37% of its mean size."}, "HCOOH": {"reaction": "1.723 W(s) + HCOOH(g) → 0.04255 W17O47(s) + WC(s) + H2(g)", "electronic energy, and free energy at 200, 300 and 400 °C with each gas at 1 bar, in eV": {"rev-vdW-DF2": [-2.75, -2.6, -2.52, -2.45], "r²SCAN+rVV10": [-2.85, -2.7, -2.62, -2.55], "optB88-vdW": [-3.01, -2.86, -2.78, -2.71], "RPBE": [-1.79, -1.64, -1.56, -1.49]}, "agreement": "The functionals agree on the sign at 300 °C, where they differ by up to 1.22 eV, or 51% of its mean size."}}, "decomposition_in_the_gas": {"method": "Single points in Gaussian bases in our DFT code, on PBE0-D3(BJ) structures, for the single steps that a search with the learned potential OrbMol-v2 found likeliest. Saddles have transition-state theory's rates, and bonds that break without one a ceiling, from rejoining at every collision. The rates are for 10 Pa of the vapour in 100 Pa of N2, and are forward ones alone, so less is lost where the products rejoin. Surfaces, chains and routes of several steps aren't counted, and can be far faster. Against 5 measured rates of silanes' and aluminium alkyls' eliminations at high pressure, the rates were off by a mean factor of 18.1 in ωB97M-V, 19.8 in PBE0-D3(BJ) and 86.0 in r²SCAN-D4. As free-energy barriers, in ωB97M-V, 8 differences between them of over 0.2 eV (0.68 on average) were 29% off, and 100% had the right sign. So ωB97M-V missed our pass mark (tenfold, with differences under 50% off and 85% right in sign). No transition metal's rate was checked, nor the slowing at low pressure. These rates aren't in the simulation.", "WH2Cp2": {"fastest_at_400_°C": "WH2Cp2 → WCp2 + H2", "doubts": ["Some of these results are doubtful; see the notes after them."], "log10 of a ceiling on the calculated channels' forward rate per second at 200, 300 and 400 °C": {"ωB97M-V": [0.0, 3.2, 5.3], "PBE0-D3(BJ)": [-0.8, 2.5, 4.8], "r²SCAN-D4": [-0.6, 2.7, 5.0], "ωB97M(2)": [-3.0, 0.8, 3.4], "CCSD(T)": [-1.4, 2.0, 4.4]}, "notes_on_the_results": {"doubts": ["The fastest channel, WH2Cp2 → WCp2 + H2, needs a change of spin, so its real rate may be lower by many powers of ten."]}}, "HCOOH": {"fastest_at_400_°C": "HCOOH → H2O + CO", "log10 of the calculated channels' forward rate per second at 200, 300 and 400 °C": {"ωB97M-V": [-18.4, -13.1, -9.4], "PBE0-D3(BJ)": [-18.0, -12.8, -9.1], "r²SCAN-D4": [-16.7, -11.7, -8.2], "ωB97M(2)": [-18.3, -13.0, -9.3], "CCSD(T)": [-18.4, -13.1, -9.3]}}}}, "simulated_growth": {"about": "Simulated every 25 °C. Growth is the metal's atoms a nm² in the last cycle, and counts from 0.15. It's unlimited, as in chemical vapour deposition, if it's over 30 or if a dose of the precursor by itself still deposits over a quarter as much after 200 to 1,900 s of it, on the shared steps, which lack any traps or routes that this cycle's add. That deposit may then still be changing, by tenfold or more. What one reactant deposits otherwise is named at about that share, and etching is a net loss of the metal. Such rates assume an endless supply of gas. Self-limited growth needn't be saturated, since the cycle may clear the residues that stop a reactant by itself. A window is where growth is self-limited, the metal's share of the deposit is within 9 at.% of the film's, the precursor doesn't go on depositing with its residues, and no foreign solid is named. One is named only if it's favoured at the end of every dose (in unlimited growth, of the precursor's), among the elements and the incomplete set of compounds, nearly all binary, that were calculated. The face also has to hold over one atom a nm² of each of its foreign elements, even if only in whole ligands, so a solid may be favoured within a window too. Of several, the one that gains most for each of its atoms is named, though another may be more stable. All four functionals put every checked deposition from a halide, a carbonyl or RuO4 too far uphill, by about half of its enthalpy's mean size, so a lack of growth, or etching, may be false even where they agree.", "doubt": "As the precursor lands, a ligand already lets go of much of its hold on the metal, so its binding includes that, and its first barriers aren't those of the whole molecule. Whether a search finds such a form is partly chance, and can make similar precursors' binding differ by over 2 eV. The precursor's carbon has no sink in the model's main runs, so any that stays shuts the face, and limits the growth by assumption. A lack of deposition by the precursor alone, or a window's upper end, is therefore no sign that it's stable. In the other limit, if its carbon can also become graphite with no barrier, which may be too easy, the precursor alone first goes on depositing at 150 °C in rev-vdW-DF2. Only bare C atoms and chains become graphite, so any other fragments can jam the face, and delay that by over 100 K. Near or below the simulated amounts of O*, DFT's layers rebuild the face or react, so their saturation is unsure, and a real face may go on reacting.", "rev-vdW-DF2": {"outcomes": {"50 to 550 °C": "no growth of W, with solid C favoured", "575 to 650 °C": "self-limited growth"}, "°C": [100, 150, 200, 250, 300, 350, 400], "W in a cycle": [0, 0, 0, 0, 0, 0, 0], "W from the precursor alone, with no sink for its carbon": [0, 0, 0, 0, 0, 0, 0], "W from the precursor alone, if its residues can form solids, and its carbon graphite, with no barrier": [0, 0.72, 2.1, 7.6, 89, 930, 7000], "C left in broken ligands by its first dose": [18, 18, 18, 17, 17, 16, 15], "at_400_°C_where_the_cycles_give_no_growth": {"left_on_each_nm2": {"C2*": 5.1, "CCHCC*": 1.2}}}, "r²SCAN+rVV10": {"outcomes": {"50 to 575 °C": "no growth of W, with solid C favoured", "600 to 650 °C": "self-limited growth"}, "°C": [100, 150, 200, 250, 300, 350, 400], "W in a cycle": [0, 0, 0, 0, 0, 0, 0], "W from the precursor alone, with no sink for its carbon": [0, 0, 0, 0, 0, 0, 0], "W from the precursor alone, if its residues can form solids, and its carbon graphite, with no barrier": [0, 0.017, 1.6, 3.0, 22, 220, 1900], "C left in broken ligands by its first dose": [15, 18, 18, 18, 17, 16, 16], "at_400_°C_where_the_cycles_give_no_growth": {"left_on_each_nm2": {"C2*": 6.3, "CCHCC*": 0.45, "O*": 0.12}}}, "optB88-vdW": {"outcomes": {"50 to 550 °C": "no growth of W, with solid C favoured", "575 to 650 °C": "self-limited growth"}, "°C": [100, 150, 200, 250, 300, 350, 400], "W in a cycle": [0, 0, 0, 0, 0, 0, 0], "W from the precursor alone, with no sink for its carbon": [0, 0, 0, 0, 0, 0, 0], "W from the precursor alone, if its residues can form solids, and its carbon graphite, with no barrier": [0, 0.89, 2.0, 6.6, 82, 880, 6200], "C left in broken ligands by its first dose": [18, 18, 18, 17, 17, 16, 16], "at_400_°C_where_the_cycles_give_no_growth": {"left_on_each_nm2": {"C2*": 4.6, "CCHCC*": 1.5}}}, "RPBE": {"outcomes": {"50 to 525 °C": "no growth of W, with solid C favoured", "550 to 650 °C": "self-limited growth"}, "°C": [100, 150, 200, 250, 300, 350, 400], "W in a cycle": [0, 0, 0, 0, 0, 0, 0], "W from the precursor alone, with no sink for its carbon": [0, 0, 0, 0, 0, 0, 0], "W from the precursor alone, if its residues can form solids, and its carbon graphite, with no barrier": [0.15, 2.3, 26, 450, 5000, 37000, 100000], "C left in broken ligands by its first dose": [18, 18, 17, 16, 15, 14, 14], "at_400_°C_where_the_cycles_give_no_growth": {"left_on_each_nm2": {"C2*": 7.0, "O*": 0.2}}}, "rev-vdW-DF2, if every adsorbate crowds every other": {"50 to 450 °C": "no growth of W, with solid C favoured", "475 to 650 °C": "no growth of W, with solid W17O47 favoured"}}, "one_simulated_cycle": {"about": "Cycle 75 of rev-vdW-DF2's simulation at 575 °C, on each nm². Only the largest amounts are given.", "doses": [{"dose": "WH2Cp2", "gases_given_off_less_taken_up": {"H2(g)": 10, "CO(g)": 4.5, "WH2Cp2(g)": -1.7, "CO2(g)": 0.025}, "left_after_its_purge": {"O*": 9.6, "C2*": 6.2, "C*": 0.34}}, {"dose": "HCOOH", "gases_given_off_less_taken_up": {"HCOOH(g)": -13000000, "H2(g)": 13000000, "CO2(g)": 13000000, "CO(g)": 38, "H2O(g)": 8.0}, "left_after_its_purge": {"O*": 14}}]}, "simulated_window_up_to_400_°C": {"rev-vdW-DF2": "none", "r²SCAN+rVV10": "none", "optB88-vdW": "none", "RPBE": "none", "agreement": "No functional has one.", "rev-vdW-DF2, if every adsorbate crowds every other": "none", "rev-vdW-DF2, if the steps whose tops weren't found have no barrier": "none", "solids_within_a_cycle": "At 575 °C rev-vdW-DF2 favours solid C after WH2Cp2, by 0.50 eV an atom; and W17O47 after HCOOH, by 0.76 eV an atom. The model keeps such atoms on top, for another dose to remove, so a real film may be less pure, or that solid."}}